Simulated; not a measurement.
{"formula": "Ba3Gd4O9", "space_group": "R32", "property": "altermagnetism and spin splitting", "method": {"name": "r²SCAN", "program": "dft", "known_error": "Its classing of a given order agreed with a second analysis for all 137 antiferromagnets in our tests, and r²SCAN overstated the largest splitting by 40% in the one metal that we set against photoemission (Yang et al., arXiv:2405.12575)."}, "notes": ["These values belong to the calculated collinear order, which may well not be the real one, and another order would have others.", "A mean splitting is over a k-mesh with points where symmetry allows no splitting, which in our tests made it typically 5% too low, and can hide most of a small one.", "The search can miss an order that alternates from cell to cell, which would be no altermagnet. In our tests on 166 altermagnets that such a search had put below all other sorts of order, a missed one cut that lead by over 25% in a quarter of them, and lay below the altermagnet in two.", "The remaining notes are on the crystal's structure and ground state.", "The gap in r²SCAN is typically 20 to 30% too narrow, by our tests.", "r²SCAN can choose the wrong magnetic order, or give one to a crystal that really has none."], "caution": "The crystal's structure or ground state is in some doubt; see the notes after the results.", "structure": {"cell": {"a": 6.166, "c": 25.814}, "sites": [["Ba", "3a", 0, 0, 0], ["Ba", "6c", 0, 0, 0.4163], ["Gd", "6c", 0, 0, 0.1557], ["Gd", "6c", 0, 0, 0.2818], ["O", "9d", 0.4266, 0, 0], ["O", "18f", 0.0134, 0.5805, 0.4438]], "relaxed_in": "r²SCAN", "starting_structure": "a calculated one, made by putting other elements into a structure from the Materials Project or the Crystallography Open Database and relaxing it with the learned potential PET-OMat"}, "values": {"is_altermagnet": true, "largest_spin_moment_within_a_sphere_μB": 6.83, "wave_type": "g", "mean_splitting_in_the_top_1_eV_of_filled_states_eV": 0.01, "mean_splitting_in_the_bottom_1_eV_of_empty_states_eV": 0.004, "largest_splitting_in_those_filled_states_eV": 0.075, "is_clearly_below_other_sorts_of_order": false, "best_other_order_less_best_altermagnet_meV_per_magnetic_atom": 0.2}, "ground_state": {"method": "r²SCAN", "program": "dft", "energy_above_hull_meV_per_atom": 33, "magnetic_order": "antiferromagnetic", "kind_of_order_is_decided_in_this_method": false}, "notes_on_the_results": {"notes": ["In the calculated order, spins are opposed in all of the Gd1–Gd2 pairs at 3.26 Å and in all of the Gd1–Gd1 pairs at 3.60 Å. An element's sites are numbered as they come in the structure. The real crystal's pattern can be another.", "It is an altermagnet, of g-wave type. No translation or inversion takes one spin's atoms to the other's, but a twofold rotation does. So the two spins' bands are split, with a sign that changes across four surfaces through Γ. Of the orders that were searched, the best that isn't an altermagnet lies within 0.5 meV per Gd of it, which is too close to rank. That compares the best order of each sort on the structure and k-points of the search's rougher runs, and so leaves out what each gains by relaxing.", "The splittings leave out spin–orbit coupling, and are between each band and the same band of the other spin at its k-point. The largest splitting found in the top 1 eV of the filled states is 0.075 eV, between −1.06 and −0.99 eV from the valence top, at a point near k = (0.36, 0.14, 1.5). Bands are paired in order of energy, which understates a splitting where they cross. Here k is in the reciprocal axes of the conventional cell.", "The remaining notes are on the crystal's structure and ground state.", "The magnetic order is undecided, since the lowest states are too close to rank with confidence.", "The gap depends on the order: in r²SCAN and on the same k-points, another state, with a net moment of 14.0 μB per formula unit, has a gap that is 0.19 eV narrower."]}}